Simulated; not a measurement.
{"formula": "AcAg2InF8", "space_group": "P2/m", "property": "relaxed structure and formation energy", "method": {"name": "r²SCAN", "program": "dft", "known_error": "On oxides and halides in our tests, it missed measured formation enthalpies by 0.07 eV per atom and volumes by 1% on average."}, "notes": ["A learned potential took the relaxation's first steps, and DFT finished it. No distortion of lower symmetry was looked for, except any that an order of spins or orbitals brings, so the crystal may be unstable against one.", "The values with spin–orbit coupling rest on a further run, with no atom moved. All the others leave it out.", "The hull is built from a list of measured and predicted phases of these elements, in the same method. Most of those were relaxed by a learned potential and then loosely by DFT, which in a few left the potential's cell as it was.", "In our tests the cohesive energies of 22 transition metals missed by 0.4 eV per atom on average, and a compound carries its elements' errors in proportion.", "A label such as F1 counts that element's sites, in the structure's order.", "Our list of phases has no other structure of this formula, so none was compared.", "Actinium has no stable isotope, so this crystal is radioactive.", "r²SCAN puts Cu's and Ag's filled d levels too high, so such a compound's gap is typically 1 to 2 eV too narrow, and can close."], "values": {"formation_energy_eV_per_atom": -2.779, "energy_above_hull_meV_per_atom": 86, "cohesive_energy_eV_per_atom": 4.34, "band_gap_eV": 2.2, "gap_is_direct": true, "least_direct_gap_eV": 2.2, "density_g_per_cm3": 6.4, "volume_Å3_per_atom": 15.34, "magnetic_order": "none", "formation_energy_with_spin_orbit_eV_per_atom": -2.774, "band_gap_with_spin_orbit_eV": 2.12, "least_direct_gap_with_spin_orbit_eV": 2.12, "dimensions_of_bonding": 3, "is_polar": false, "nearest_neighbours_Å": {"In–F": 2.09, "Ag–F": 2.43, "Ac–F": 2.46}, "neighbours": {"Ag": "8 F at 2.43 to 2.71 Å [AgF₈ cube]", "In": "8 F (2 at 2.09, 4 at 2.15 and 2 at 2.72 Å)", "Ac": "8 F (2 at 2.46, 4 at 2.53 and 2 at 2.54 Å) [distorted AcF₈ cube]", "F1": "2 In at 2.09 and 2.72 Å and 2 Ag at 2.43 Å", "F2": "2 Ac at 2.46 and 2.54 Å and 2 Ag at 2.58 Å", "F3": "1 In at 2.15 Å, 1 Ac at 2.53 Å and 2 Ag at 2.53 and 2.71 Å"}, "shortest_distances_of_other_pairs_Å": {"Ag–Ag": 3.54, "Ag–In": 3.84, "In–Ac": 3.88}, "lowest_mixture_of_other_formulas": [{"formula": "Ag2InF5", "space_group": "Pnma", "share_of_atoms": 0.667, "formation_energy_eV_per_atom": -2.009, "structure_is_from": "Alexandria"}, {"formula": "AcF3", "space_group": "P6_3cm", "share_of_atoms": 0.333, "formation_energy_eV_per_atom": -4.577, "structure_is_by_analogy": true}], "energy_above_that_mixture_meV_per_atom": 86}, "structure": {"cell": {"a": 4.15, "b": 7.761, "c": 5.731, "beta": 94.28}, "sites": [["Ag", "2i", 0, 0.2278, 0], ["In", "1g", 0.5, 0, 0.5], ["Ac", "1h", 0.5, 0.5, 0.5], ["F", "2m", 0.0662, 0, 0.291], ["F", "2n", 0.013, 0.5, 0.7439], ["F", "4o", 0.4436, 0.2205, 0.72]], "relaxed_in": "r²SCAN", "before_relaxation": {"source": "a calculated one from the Alexandria database", "space_group": "P2/m", "cell": {"a": 4.233, "b": 7.825, "c": 5.855, "beta": 94.45}, "sites": [["Ag", "2i", 0, 0.23, 0], ["In", "1g", 0.5, 0, 0.5], ["Ac", "1h", 0.5, 0.5, 0.5], ["F", "2m", 0.0714, 0, 0.2894], ["F", "2n", 0.0084, 0.5, 0.7387], ["F", "4o", 0.4407, 0.223, 0.7161]]}}, "notes_on_the_results": {"notes": ["Through its 8 F, Ag shares edges with 4 Ag, 4 In and 4 Ac. Through its 8 F, In shares edges with 8 Ag, 2 In and 2 Ac. Through its 8 F, Ac shares edges with 8 Ag, 2 In and 2 Ac.", "The formation energy is relative to fcc Ag, tetragonal In, fcc Ac and F₂ molecules.", "No moments survive from a start with parallel spins.", "The band gap is direct, at Γ. The valence bands are as high at a point near k = (0.21, 0, −0.02), to within 0.01 eV. Here k is in the reciprocal axes of the conventional cell."]}, "run_times": {"relaxation_and_ground_state": ["The learned potential PET-MAD, first guess at the structure, which DFT may not use (12 atoms): 16 s on 4 vCPUs (AMD EPYC).", "r²SCAN single point, 3 runs (12 atoms): from 13 s (36 k-points) to 43 s (48 k-points, spin-polarised) on 4 vCPUs (Intel Xeon), summing to 84 s.", "r²SCAN relaxation (12 atoms, 48 k-points, 7 steps): 1.8 min on 4 vCPUs (Intel Xeon).", "r²SCAN single point with band energies (12 atoms, 48 k-points, bands at 124 k-points): 16 s on 16 vCPUs (Intel Xeon).", "r²SCAN single point with band energies (12 atoms, 48 k-points, bands at 16 k-points): 21 s on 4 vCPUs (Intel Xeon).", "r²SCAN+SOC single point with band energies (12 atoms, 36 k-points, bands at 14 k-points): 44 s on 16 vCPUs (Intel Xeon).", "Together these used 31 vCPU-minutes."]}}